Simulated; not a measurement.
{"formula": "Rh4Pt4Sn", "space_group": "I4/mmm", "property": "relaxed structure and formation energy", "method": {"name": "r²SCAN", "program": "dft", "known_error": "On alloys and other crystals with few anions or none in our tests, it missed measured formation enthalpies by 0.05 eV per atom and volumes by 1.5% on average. Its competing phases and elements may have used any of our builds. Put on one zero, their energies agreed within 0.13 meV per atom in nine of ten, but about one magnetic run in fifty ended in another state."}, "notes": ["A learned potential took the relaxation's first steps, and DFT finished it. No distortion of lower symmetry was looked for, except any that an order of spins or orbitals brings, so the crystal may be unstable against one.", "The values with spin–orbit coupling rest on a further run, with no atom moved. All the others leave it out.", "The hull is built from a list of measured and predicted phases of these elements, in the same method. Most of those were relaxed by a learned potential and then loosely by DFT, which in a few left the potential's cell as it was.", "In our tests the cohesive energies of 22 transition metals missed by 0.4 eV per atom on average, and a compound carries its elements' errors in proportion.", "The states at the Fermi level are averaged over about 0.1 eV.", "The formation energy is relative to fcc Rh, fcc Pt and grey Sn.", "Our list of phases has no other structure of this formula, so none was compared.", "r²SCAN puts grey tin, the reference for Sn, about 0.1 eV per atom too far below white tin, the metal (against the real difference in Mehl et al., arXiv:2010.07168). So a metal's formation energy can be about 0.1 eV too high for each Sn atom, as our fit to measured intermetallics also finds, with a wide scatter. That changes its energy above the hull only where elemental Sn is a competing phase."], "structure": {"cell": {"a": 8.331, "c": 3.888}, "sites": [["Rh", "8h", 0.3342, 0.3342, 0], ["Pt", "8i", 0.3308, 0, 0], ["Sn", "2a", 0, 0, 0]], "relaxed_in": "r²SCAN", "before_relaxation": {"source": "a calculated one from the Alexandria database", "space_group": "I4/mmm", "cell": {"a": 8.4, "c": 3.929}, "sites": [["Rh", "8h", 0.3337, 0.3337, 0], ["Pt", "8i", 0.3312, 0, 0], ["Sn", "2a", 0, 0, 0]]}}, "values": {"formation_energy_eV_per_atom": -0.15, "energy_above_hull_meV_per_atom": 38, "cohesive_energy_eV_per_atom": 5.46, "band_gap_eV": 0.0, "states_at_fermi_level_per_eV_per_atom": 1.03, "unenhanced_sommerfeld_coefficient_mJ_per_K2_per_mol_of_atoms": 2.43, "density_g_per_cm3": 16.13, "volume_Å3_per_atom": 14.99, "magnetic_order": "none", "formation_energy_with_spin_orbit_eV_per_atom": -0.142, "band_gap_with_spin_orbit_eV": 0.0, "states_at_fermi_level_with_spin_orbit_per_eV_per_atom": 1.03, "dimensions_of_bonding": 3, "is_polar": false, "nearest_neighbours_Å": {"Rh–Pt": 2.75, "Rh–Sn": 2.76}, "neighbours": {"Rh": "6 Pt (4 at 2.75 and 2 at 2.78 Å), 2 Sn at 2.76 Å and 4 Rh (2 at 2.76 and 2 at 2.78 Å) [cuboctahedron]", "Pt": "6 Rh (4 at 2.75 and 2 at 2.78 Å), 1 Sn at 2.76 Å and 5 Pt (4 at 2.78 and 1 at 2.82 Å) [cuboctahedron]", "Sn": "8 Rh at 2.76 Å and 4 Pt at 2.76 Å [cuboctahedron]"}, "shortest_distances_of_other_pairs_Å": {"Sn–Sn": 3.89}, "lowest_mixture_of_other_formulas": [{"formula": "Rh3Pt", "space_group": "I4/mmm", "share_of_atoms": 0.444, "formation_energy_eV_per_atom": -0.023, "structure_is_from": "the Materials Project"}, {"formula": "RhPt5Sn2", "space_group": "Pbam", "share_of_atoms": 0.444, "formation_energy_eV_per_atom": -0.394, "structure_is_from": "OQMD"}, {"formula": "RhPt", "space_group": "I4_1/amd", "share_of_atoms": 0.111, "formation_energy_eV_per_atom": -0.029, "structure_is_from": "Alexandria"}], "energy_above_that_mixture_meV_per_atom": 38}, "notes_on_the_results": {"notes": ["No lower state came from starting with parallel or opposed spins."]}, "run_times": {"relaxation_and_ground_state": ["The learned potential PET-MAD, first guess at the structure, which DFT may not use (9 atoms): 12 s on 4 vCPUs (Intel Xeon).", "r²SCAN single point, 11 runs (9 atoms): from 9 s (320 k-points, light settings) to 33 s (320 k-points, spin-polarised, light settings) on 4 vCPUs (AMD EPYC), summing to 3.4 min.", "r²SCAN single point, 7 runs (spin-polarised, light settings): from 9 s (18 atoms, 160 k-points) to 25 s (18 atoms, 180 k-points) on 16 vCPUs (AMD EPYC), summing to 91 s.", "r²SCAN relaxation (9 atoms, 320 k-points, 4 steps): 15 s on 4 vCPUs (AMD EPYC).", "r²SCAN single point with band energies (9 atoms, 320 k-points, bands at 159 k-points): 9 s on 16 vCPUs (AMD EPYC).", "r²SCAN single point with density of states (9 atoms, 192 k-points, 1,536-point k-mesh for the density of states): 20 s on 4 vCPUs (AMD EPYC).", "r²SCAN+SOC single point with density of states (9 atoms, 192 k-points, 1,536-point k-mesh for the density of states): 24 s on 16 vCPUs (AMD EPYC).", "Together these used 50 vCPU-minutes."]}}